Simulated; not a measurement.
{"material": "amorphous SiO₂/largely crystalline HfO₂ with an oxide layer of 75% Ho and 25% Ti", "family": "dipole layers between amorphous silica and largely crystalline hafnia", "design": {"dopant": "Ti", "codopant": "Ho", "share": 75}, "added_cations_1e14_per_cm2": {"Ho": 5.44, "Ti": 1.81}, "method": "Learned potentials made this structure. NEP89 quenched the two films, and PET-MAD relaxed them, and then, with every mass set to 25 u, melted the middle of the stack at 5000 K, held it at 3200 K for 4.5 ps, cooled it to 1400 K in 9 ps and then to 100 K, and relaxed it. r²SCAN in our DFT code at 500 eV (PAW, Γ point, dipole correction) then relaxed it for up to 12 steps, towards 0.12 eV/Å. Atoms tagged 0 stayed where the potentials put them, and those tagged 2 moved as one body. The undoped stacks' and crystalline oxides' values were calculated beforehand in our DFT code, with the same PAW files. A threshold shift is the vacuum step of a blank, which is the same stack with a layer of HfO₂, less this stack's. The learned potential is poor for open 4f shells, so it melted Y in place of Ho, and only the DFT relaxation tells the two apart. There Ho is trivalent, with its 4f electrons held in the core, so their levels are left out of the gap.", "check_against_measurements": "This method missed its check: for six elements, differences between mean shifts were 0.32 V off, where 0.25 was allowed and predicting no change gives 0.44. That supports a large change's direction, and not its size. The other quantities are unchecked. No measured shift was compared for Ho. Measured with Ti alone, in other stacks: about +0.25 V for 1 nm of its oxide (Maeng et al., Applied Physics Letters 96, 082905, 2010).", "limits": "There is no silicon channel, gate metal or fixed charge, and the layer was put at the interface by hand. The potentials have no explicit long-range electrostatics. PET-MAD's energies favour large dipoles more than r²SCAN's do, so it probably exaggerates differences between layers. The slab's free faces can set its gap. The melt's height is fixed by an assumed volume for each oxide, which the added thickness mostly repeats.", "note": "This is one small glass. Its step scatters from glass to glass by 0.6 to 1.2 V, depending on the layer, so only the mean of many is a prediction. A state's shares are as our DFT code divides it among the atoms, and another division would give other shares.", "caution": "Some of these results are doubtful; see the notes after them.", "zero_of_the_shifts": "The blank only adds HfO₂ to HfO₂, which should shift nothing, yet its vacuum step lies 0.26 ± 0.05 V from that of the stack with no layer, for an unknown cause. So the zero of these shifts is unsure by about that much, and those from the blank were mostly more negative than the measured ones. This layer's mean shift is negative from the blank and positive from the stack with no layer, so the calculation doesn't show which way it moves a threshold.", "threshold_shift_of_all_cells_V": {"mean": -0.199, "standard_error": 0.074, "cells": 127, "mean_from_the_stack_with_no_layer": 0.061}, "r2SCAN": {"vacuum_step_hafnia_less_silica_eV": -2.519, "slab_gap_eV": 3.57, "highest_filled_state_shares": {"Si": 0.03, "O": 0.95, "Hf": 0.0, "Ho": 0.02, "Ti": 0.0}, "lowest_empty_state_shares": {"Si": 0.01, "O": 0.22, "Hf": 0.07, "Ho": 0.01, "Ti": 0.7}, "threshold_shift_V": 0.498, "largest_force_left_eV_per_angstrom": 0.062, "dopants": {"Ho": {"effective_coordination_number": 4.97, "oxygen_bond_angstrom": 2.225, "share_of_its_oxygens_on_Si": 0.48, "share_of_its_oxygens_on_Hf": 0.48}, "Ti": {"effective_coordination_number": 4.01, "oxygen_bond_angstrom": 1.847, "share_of_its_oxygens_on_Si": 0.22, "share_of_its_oxygens_on_Hf": 0.56}}, "Si_O_Si_bridges": 40, "oxygens_on_one_Si": 16, "O_O_bonds": 0}, "structure_from_the_learned_potentials": {"cell_angstrom": [10.5, 10.5, 29.0], "elements": "Si O O Si O O Si O O O O O O O O O O O Si Si O Si O O O O Si Si O O Si O O Si Si O Si O Si Si O O O O Si Si O O O O O O O Si Si O O O Si Si Si O O Si O O O Si O O O Si O Hf Hf O Hf O O O Hf O O Hf O O O O O O Hf Hf Hf O O O O Hf O Hf Hf O O Hf Hf O O Hf O Hf Hf O Hf O Hf O Hf O O O O O Hf O O Hf O O O Hf O O O O O O O O O O O Hf O Hf Ho O Ti Ho Ti O O O O O O Ho O O O Ho Ho Ho O O O", "tags": "110110010111001001101111011001000100010100000111100100100011011010001010111222122112212221121211222211121221122221121111221122121121211221221112111111111111111111111", "positions_angstrom": [[7.489, 7.35, 11.763], [3.509, 6.81, 9.683], [6.627, 9.704, 5.378], [8.595, 0.958, 10.711], [9.303, 5.85, 14.291], [6.718, 4.893, 7.572], [4.509, 2.993, 8.285], [5.866, 2.981, 9.184], [7.6, 8.615, 7.67], [1.387, 5.798, 14.957], [0.508, 8.078, 14.171], [7.579, 10.489, 9.844], [5.556, 5.339, 5.235], [1.045, 4.351, 5.896], [6.985, 7.892, 10.266], [8.348, 3.036, 8.235], [1.243, 9.675, 5.509], [7.726, 4.94, 9.874], [3.063, 8.227, 10.369], [0.204, 8.68, 6.286], [3.315, 8.199, 11.938], [7.085, 2.68, 12.688], [3.871, 9.544, 9.741], [1.44, 8.274, 10.11], [4.457, 6.346, 7.354], [7.537, 2.093, 11.251], [5.723, 5.247, 13.276], [7.862, 9.688, 6.455], [9.864, 2.401, 6.198], [1.234, 2.462, 11.056], [4.021, 10.445, 8.395], [7.293, 3.114, 5.787], [2.915, 6.08, 5.262], [0.33, 2.84, 9.784], [3.371, 5.82, 8.417], [4.822, 3.277, 6.706], [7.117, 3.914, 8.816], [9.432, 0.534, 12.082], [1.555, 5.878, 6.151], [9.205, 5.547, 10.195], [3.652, 4.265, 8.835], [3.831, 10.454, 5.274], [1.917, 5.953, 7.732], [3.85, 1.557, 8.484], [6.113, 4.17, 6.233], [1.642, 0.918, 15.026], [9.346, 8.845, 9.911], [8.834, 6.413, 11.511], [7.906, 8.525, 12.746], [1.891, 1.73, 6.127], [5.171, 9.845, 7.413], [9.722, 1.617, 9.739], [8.015, 0.734, 6.944], [0.844, 2.901, 6.632], [0.016, 6.72, 14.912], [9.223, 9.119, 5.777], [2.683, 10.059, 7.559], [0.941, 3.118, 8.245], [0.097, 8.076, 9.256], [7.813, 8.944, 9.338], [2.395, 0.167, 6.072], [6.249, 6.531, 12.453], [10.146, 4.241, 10.37], [8.362, 2.306, 6.764], [7.694, 1.832, 17.902], [4.749, 7.971, 5.356], [0.517, 7.113, 5.894], [4.431, 6.442, 5.74], [10.016, 6.531, 9.152], [0.293, 8.938, 7.893], [2.656, 0.83, 16.342], [5.069, 9.499, 5.814], [7.671, 0.368, 19.973], [6.402, 2.064, 19.579], [9.069, 0.329, 18.511], [3.765, 9.117, 21.946], [4.882, 7.369, 22.234], [6.247, 0.366, 23.707], [2.81, 6.128, 18.782], [3.763, 5.622, 21.946], [4.88, 0.368, 22.232], [0.128, 7.311, 19.956], [5.418, 9.091, 17.725], [7.546, 9.111, 23.335], [3.765, 2.12, 21.944], [3.639, 6.918, 15.982], [9.015, 5.615, 21.946], [6.291, 2.112, 21.748], [8.69, 0.362, 23.757], [6.42, 4.989, 14.721], [9.278, 7.488, 18.308], [2.297, 9.116, 23.339], [1.12, 5.465, 19.642], [3.441, 3.87, 23.758], [4.804, 2.264, 18.284], [5.159, 3.966, 20.135], [8.69, 3.86, 23.756], [4.879, 3.87, 22.232], [8.694, 7.364, 23.763], [7.542, 2.111, 23.333], [7.907, 5.807, 15.739], [2.981, 8.96, 18.134], [3.436, 4.072, 16.468], [2.294, 2.118, 23.334], [4.165, 7.368, 17.922], [0.998, 3.868, 23.708], [9.016, 9.111, 21.946], [4.013, 0.324, 17.874], [5.321, 5.593, 18.034], [10.134, 7.363, 22.238], [10.13, 3.863, 22.233], [1.045, 9.106, 21.755], [7.545, 5.612, 23.335], [7.934, 5.836, 17.906], [6.549, 9.103, 19.598], [3.446, 7.37, 23.765], [3.97, 4.102, 18.42], [7.787, 7.391, 19.876], [10.261, 2.106, 18.111], [7.934, 9.148, 18.06], [6.293, 9.11, 21.751], [6.253, 7.364, 23.708], [6.623, 5.7, 19.601], [2.301, 3.708, 19.444], [6.248, 3.866, 23.706], [2.294, 5.618, 23.338], [7.598, 3.841, 19.599], [1.041, 2.112, 21.75], [10.382, 0.423, 20.129], [9.05, 3.841, 18.193], [6.292, 5.613, 21.75], [5.169, 7.442, 19.93], [1.042, 5.612, 21.752], [5.468, 0.754, 16.295], [10.401, 5.41, 18.121], [3.44, 0.369, 23.757], [9.014, 2.111, 21.942], [2.449, 0.79, 19.185], [1.003, 7.363, 23.713], [0.999, 0.368, 23.708], [10.33, 3.835, 20.141], [1.072, 2.115, 19.656], [8.45, 3.858, 16.308], [10.13, 0.362, 22.233], [4.316, 0.902, 14.473], [0.035, 0.83, 14.863], [3.136, 5.308, 15.242], [0.143, 2.348, 12.924], [6.328, 9.273, 15.872], [9.703, 7.154, 16.301], [4.925, 9.276, 14.649], [2.36, 10.255, 14.093], [6.872, 7.58, 15.847], [5.135, 0.25, 19.883], [8.441, 2.813, 13.598], [9.345, 9.598, 13.802], [6.124, 3.958, 12.372], [10.379, 9.269, 18.082], [4.112, 5.395, 13.654], [2.96, 8.215, 13.966], [1.417, 9.277, 19.554], [7.441, 1.964, 15.582], [2.058, 2.277, 14.213], [6.137, 1.765, 13.68], [7.822, 10.275, 15.334]]}, "structure_after_r2SCAN": {"cell_angstrom": [10.5, 10.5, 29.0], "elements": "Si O O Si O O Si O O O O O O O O O O O Si Si O Si O O O O Si Si O O Si O O Si Si O Si O Si Si O O O O Si Si O O O O O O O Si Si O O O Si Si Si O O Si O O O Si O O O Si O Hf Hf O Hf O O O Hf O O Hf O O O O O O Hf Hf Hf O O O O Hf O Hf Hf O O Hf Hf O O Hf O Hf Hf O Hf O Hf O Hf O O O O O Hf O O Hf O O O Hf O O O O O O O O O O O Hf O Hf Ho O Ti Ho Ti O O O O O O Ho O O O Ho Ho Ho O O O", "tags": "110110010111001001101111011001000100010100000111100100100011011010001010111222122112212221121211222211121221122221121111221122121121211221221112111111111111111111111", "positions_angstrom": [[7.587, 7.409, 11.728], [3.518, 6.807, 9.676], [6.627, 9.704, 5.378], [8.711, 0.968, 10.568], [9.486, 5.869, 14.012], [6.718, 4.893, 7.572], [4.509, 2.993, 8.285], [5.861, 2.993, 9.19], [7.6, 8.615, 7.67], [1.564, 5.878, 14.693], [0.691, 8.126, 13.837], [7.646, 10.493, 9.789], [5.556, 5.339, 5.235], [1.045, 4.351, 5.896], [7.011, 7.928, 10.264], [8.348, 3.036, 8.235], [1.243, 9.675, 5.509], [7.765, 4.968, 9.828], [3.09, 8.226, 10.343], [0.204, 8.68, 6.286], [3.403, 8.172, 11.896], [7.251, 2.762, 12.438], [3.887, 9.555, 9.744], [1.466, 8.292, 10.112], [4.457, 6.346, 7.354], [7.7, 2.174, 11.015], [5.874, 5.245, 13.11], [7.862, 9.688, 6.455], [9.864, 2.401, 6.198], [1.324, 2.45, 10.982], [4.021, 10.445, 8.395], [7.293, 3.114, 5.787], [2.915, 6.08, 5.262], [0.377, 2.815, 9.744], [3.371, 5.82, 8.417], [4.822, 3.277, 6.706], [7.117, 3.914, 8.816], [9.542, 0.612, 11.957], [1.555, 5.878, 6.151], [9.248, 5.524, 10.174], [3.652, 4.265, 8.835], [3.831, 10.454, 5.274], [1.917, 5.953, 7.732], [3.85, 1.557, 8.484], [6.113, 4.17, 6.233], [1.832, 1.048, 14.818], [9.371, 8.807, 9.905], [8.888, 6.428, 11.466], [8.044, 8.575, 12.712], [1.891, 1.73, 6.127], [5.171, 9.845, 7.413], [9.851, 1.544, 9.579], [8.015, 0.734, 6.944], [0.844, 2.901, 6.632], [0.194, 6.775, 14.582], [9.223, 9.119, 5.777], [2.683, 10.059, 7.559], [0.941, 3.118, 8.245], [0.133, 8.057, 9.248], [7.845, 8.941, 9.311], [2.395, 0.167, 6.072], [6.355, 6.624, 12.454], [10.143, 4.177, 10.397], [8.362, 2.306, 6.764], [8.028, 1.884, 17.523], [4.749, 7.971, 5.356], [0.517, 7.113, 5.894], [4.431, 6.442, 5.74], [10.09, 6.498, 9.146], [0.293, 8.938, 7.893], [2.923, 0.949, 16.073], [5.069, 9.499, 5.814], [8.064, 0.466, 19.598], [6.792, 2.163, 19.191], [9.439, 0.428, 18.11], [4.164, 9.225, 21.546], [5.281, 7.476, 21.835], [6.646, 0.474, 23.308], [3.224, 6.226, 18.416], [4.162, 5.73, 21.547], [5.279, 0.475, 21.832], [0.513, 7.413, 19.564], [5.781, 9.224, 17.376], [7.945, 9.219, 22.936], [4.164, 2.228, 21.545], [3.869, 6.942, 15.642], [9.414, 5.722, 21.547], [6.69, 2.22, 21.349], [9.089, 0.469, 23.358], [6.567, 4.942, 14.552], [9.629, 7.604, 17.952], [2.696, 9.224, 22.94], [1.511, 5.573, 19.229], [3.84, 3.977, 23.359], [5.183, 2.368, 17.928], [5.55, 4.091, 19.75], [9.089, 3.968, 23.357], [5.278, 3.978, 21.833], [9.094, 7.471, 23.364], [7.941, 2.219, 22.934], [8.089, 5.859, 15.451], [3.358, 9.038, 17.766], [3.677, 4.093, 16.16], [2.693, 2.226, 22.935], [4.562, 7.455, 17.505], [1.397, 3.976, 23.309], [9.415, 9.219, 21.546], [4.358, 0.422, 17.536], [5.714, 5.677, 17.626], [10.533, 7.471, 21.838], [10.529, 3.971, 21.834], [1.444, 9.214, 21.356], [7.944, 5.72, 22.936], [8.32, 5.92, 17.584], [6.928, 9.205, 19.219], [3.845, 7.478, 23.366], [4.345, 4.207, 18.044], [8.162, 7.492, 19.521], [10.632, 2.209, 17.719], [8.317, 9.234, 17.706], [6.692, 9.217, 21.352], [6.652, 7.471, 23.309], [6.994, 5.788, 19.221], [2.675, 3.805, 19.057], [6.647, 3.974, 23.307], [2.693, 5.726, 22.939], [7.989, 3.922, 19.216], [1.44, 2.219, 21.351], [10.759, 0.52, 19.727], [9.441, 3.949, 17.806], [6.691, 5.721, 21.351], [5.556, 7.53, 19.535], [1.442, 5.72, 21.353], [5.697, 0.858, 15.923], [10.818, 5.493, 17.691], [3.839, 0.477, 23.358], [9.413, 2.218, 21.543], [2.819, 0.873, 18.863], [1.402, 7.47, 23.314], [1.398, 0.476, 23.308], [10.713, 3.951, 19.745], [1.443, 2.217, 19.26], [8.695, 3.933, 15.989], [10.529, 0.47, 21.834], [4.49, 0.967, 14.147], [0.217, 0.906, 14.714], [3.301, 5.32, 14.947], [0.256, 2.467, 12.799], [6.55, 9.348, 15.485], [9.897, 7.287, 15.942], [5.067, 9.369, 14.378], [2.505, 10.378, 13.86], [6.993, 7.614, 15.606], [5.517, 0.356, 19.522], [8.584, 2.903, 13.374], [9.579, 9.678, 13.588], [6.338, 4.059, 12.117], [10.765, 9.366, 17.685], [4.256, 5.273, 13.39], [3.041, 8.321, 13.869], [1.777, 9.378, 19.154], [7.612, 2.051, 15.283], [2.169, 2.423, 14.013], [6.297, 1.837, 13.394], [8.038, 10.38, 15.033]]}, "notes_on_the_results": {"known_limit": "Where our DFT code holds a lanthanide's 4f shell in the core, it uses pslibrary's PAW files with an added f projector. That projector was set by agreement with VASP, so a repeat in VASP isn't wholly independent. "}, "run_times": ["melt and quench of 2 cells with the learned potential PET-MAD, 64 runs (165 atoms): 2,099 to 6,058 s each on 4 vCPUs (AMD EPYC, Intel Xeon).", "r²SCAN relaxation in our DFT code, 128 runs (165 atoms): 140 to 911 s each on 16 vCPUs (AMD EPYC, Intel Xeon).", "HSE06 single point in our DFT code, 4 runs (165 atoms): 481 to 736 s each on 16 vCPUs (AMD EPYC)."]}